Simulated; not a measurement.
{"series": "Single impacts of Ar on fluorinated monoclinic HfO₂(-111), with 18.3 F per nm², after adding 6.1 HF per nm², along the normal, aimed at a point 0.1 Å from the highest Hf atom", "what_changes": "the impact's energy", "about": "These values are gathered from the members' own records, and the series may have further members that aren't given here. A pair of members is compared in the methods that have both. The methods disagree on it if two put it in opposite orders, each by more than any stated margin, and it's otherwise too close to tell if one is within that margin. Signs are counted likewise. A percentage is null where the mean size is within the margin. Agreement between methods doesn't show that they're right.", "quantities": [{"quantity": "the share of its energy that the projectile takes away, in %", "methods_and_checks": ["Each value is from one trajectory of a neutral atom into a slab at rest, by Born–Oppenheimer dynamics in VASP in the functional that is named. It hasn't been checked against measurements. The periodic cells are small, which can change what leaves and the damage. Such cells were tested against much larger ones with Ar, on a learned potential. Where either cell lost an atom off its top, both lost as many in about 70%. The counts of broken bonds differed by 28% of their mean. Bonds are judged by distance."], "members": [{"member": "25 eV", "note": "In r²SCAN: The Ar is reflected, and keeps 3.95 eV (15.8% of its energy). Nothing else leaves within 293 fs. Once relaxed, atoms of the slab that have moved by over 1 Å: 8 F and 2 H (the deepest began 2.2 Å beneath the host's top), of which 4 took a like atom's place (3 with no change of bonds, as when a group turns). The furthest move is 6.86 Å. Bonds between its remaining atoms that are broken: 2 Hf–F, 1 O–H and 1 F–H. New ones: 3 Hf–F and 1 F–H (0.98 to 2.45 Å). Still in the cell, but no longer within a bond's length of the slab: HF. Its own record lists a doubt.", "r²SCAN": 15.8}, {"member": "50 eV", "note": "In r²SCAN: The Ar is reflected, and keeps 11.17 eV (22.3% of its energy). Knocked off the top: HF and HF. Once relaxed, atoms of the slab that have moved by over 1 Å: 1 Hf, 6 F and 2 H (the deepest began 2.5 Å beneath the host's top), of which 2 took a like atom's place. The furthest move is 4.35 Å. Bonds between its remaining atoms that are broken: 4 Hf–F and 1 F–H. New ones: 4 Hf–F and 1 F–H (0.94 to 2.54 Å). Its own record lists a doubt.", "r²SCAN": 22.3}]}, {"quantity": "the projectile's greatest depth beneath the host's highest atom, in Å", "methods_and_checks": ["Each value is from one trajectory of a neutral atom into a slab at rest, by Born–Oppenheimer dynamics in VASP in the functional that is named. It hasn't been checked against measurements."], "members": [{"member": "25 eV", "note": "Its own record lists a doubt.", "r²SCAN": -1.71}, {"member": "50 eV", "note": "Its own record lists a doubt.", "r²SCAN": -1.42}]}, {"quantity": "the greatest kinetic energy of any of the slab's atoms, in eV", "methods_and_checks": ["Each value is from one trajectory of a neutral atom into a slab at rest, by Born–Oppenheimer dynamics in VASP in the functional that is named. It hasn't been checked against measurements."], "members": [{"member": "25 eV", "note": "Its own record lists a doubt.", "r²SCAN": 9.25}, {"member": "50 eV", "note": "Its own record lists a doubt.", "r²SCAN": 14.14}]}, {"quantity": "the potential energy at the step with the greatest force on the projectile, in eV", "methods_and_checks": ["Single points in VASP on structures from one r²SCAN trajectory for each member, counted from the slab at rest and the projectile far away. All the methods share those structures, and what an impact leaves is partly chance, so their agreement doesn't make a jump between members a trend. No such energy has been checked against a measurement."], "members": [{"member": "25 eV", "note": "Its own record lists a doubt.", "r²SCAN": 11.96, "r²SCAN+rVV10": 11.82, "PBEsol": 11.44, "RPBE": 12.66}, {"member": "50 eV", "note": "Its own record lists a doubt.", "r²SCAN": 25.54, "r²SCAN+rVV10": 25.39, "PBEsol": 24.58, "RPBE": 26.25}], "agreement": {"margin": 0.2, "all methods": {"on_each_member's_sign": {"agree": 2, "disagree": 0}, "on_each_pair's_order": {"agree": 1, "disagree": 0}}, "r²SCAN+rVV10 against r²SCAN": {"on_each_member's_sign": {"agree": 2, "disagree": 0}, "on_each_pair's_order": {"agree": 1, "disagree": 0}, "mean_difference": -0.145, "mean_absolute_difference_as_percent_of_the_mean_size": 0.8, "mean_absolute_difference_in_changes_between_members_as_percent_of_their_mean_size": 0.1}, "PBEsol against r²SCAN": {"on_each_member's_sign": {"agree": 2, "disagree": 0}, "on_each_pair's_order": {"agree": 1, "disagree": 0}, "mean_difference": -0.74, "mean_absolute_difference_as_percent_of_the_mean_size": 3.9, "mean_absolute_difference_in_changes_between_members_as_percent_of_their_mean_size": 3.2}, "RPBE against r²SCAN": {"on_each_member's_sign": {"agree": 2, "disagree": 0}, "on_each_pair's_order": {"agree": 1, "disagree": 0}, "mean_difference": 0.705, "mean_absolute_difference_as_percent_of_the_mean_size": 3.8, "mean_absolute_difference_in_changes_between_members_as_percent_of_their_mean_size": 0.1}}}, {"quantity": "the lasting energy of the relaxed slab and of all that left it, in eV", "methods_and_checks": ["Single points in VASP on structures from one r²SCAN trajectory for each member, counted from the slab at rest and the projectile far away. All the methods share those structures, and what an impact leaves is partly chance, so their agreement doesn't make a jump between members a trend. No such energy has been checked against a measurement. The periodic cells are small, which can change what leaves and the damage. Such cells were tested against much larger ones with Ar, on a learned potential. Where either cell lost an atom off its top, both lost as many in about 70%. The counts of broken bonds differed by 28% of their mean. Bonds are judged by distance."], "members": [{"member": "25 eV", "note": "Its own record lists a doubt.", "r²SCAN": 1.84, "PBEsol": 1.73, "RPBE": 1.6}, {"member": "50 eV", "note": "Its own record lists a doubt."}]}]}